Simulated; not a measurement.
{"formula": "CaNi4P2", "space_group": "P4_2/mnm", "property": "Bader charges", "method": {"name": "r²SCAN, with Bader's analysis of the density", "program": "our DFT code", "known_error": "In our tests on over 100 crystals, our DFT code's and VASP's mean charges of an element differed by 0.01 e in the median, and by about 0.3 e at most, in perchlorates, where our DFT code's match a calculation with all the electrons."}, "notes": ["A Bader charge is not an oxidation state: in a salt it's usually smaller, and in an alloy it also counts how the atoms share the space.", "Our own script averages the atoms' charges, and gives any maximum of the density on a bond between two like atoms of a non-metal or metalloid to those atoms.", "Electrons between the atoms, as in an electride, count as an atom's unless the density has a maximum there."], "values": {"mean_charges_e": {"Ca": 1.35, "Ni": 0.02, "P": -0.72}, "mean_basin_volumes_Å3": {"Ca": 11.3, "Ni": 11.5, "P": 15.8}}, "structure": {"cell": {"a": 7.124, "c": 3.51}, "sites": [["Ca", "2a", 0, 0, 0], ["Ni", "8i", 0.1656, 0.5813, 0], ["P", "4f", 0.2759, 0.2759, 0]], "relaxed_in": "r²SCAN", "starting_structure": "a calculated one, made by putting other elements into a structure from the Materials Project or the Crystallography Open Database and relaxing it with the learned potential PET-OMat"}, "ground_state": {"method": "r²SCAN", "program": "our DFT code", "energy_above_hull_meV_per_atom": 17, "magnetic_order": "none"}, "run_times": {"this_property": ["Our DFT code, r²SCAN single point with Bader charges (14 atoms, 504 k-points): 50 s on 4 vCPUs (AMD EPYC)."]}}